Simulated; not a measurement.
{"formula": "ZnO", "space_group": "P6_3mc", "property": "point defect", "of": {"defect": "Mg on Zn's site", "site": ["Zn", "2b", "1/3", "2/3", 0.1665]}, "method": {"name": "r²SCAN supercell at one k-point, searched from several starting structures in PBEsol, corrected for its size, and set against HSE06's band edges", "program": "VASP 6.6.1, with our DFT code for the band edges and the permittivity, and pydefect 0.10.1 for the correction"}, "notes": ["O₂ is taken as no richer than at 1000 K and 1 bar, and all else is at 0 K.", "An electron that might trap itself beside it wasn't sought. Only the nearest neighbours are listed, so longer bonds may be left out. HSE06 often makes so wide a gap too narrow, by a few tenths of an eV or, in the widest, by over 2 eV, so levels may lie further from one edge or both than is given, and one just inside the true gap may be missed. The edges' error also passes into the formation energies of charged states, and of those with a shallow or localised carrier.", "The remaining notes are on the crystal's structure and ground state.", "A crystal with this formula and space group has been made, but this one began from another, predicted structure, and needn't have the same arrangement of atoms.", "The gap of an oxide of Zn, Cd, In or tetravalent Sn in r²SCAN is often half the real one."], "caution": "Some of these results are doubtful; see the notes after them.", "values": {"host_band_gap_eV": 2.44, "stable_charges": [0], "transition_levels": [], "formation_energy_with_fermi_level_at_valence_band_top_eV": {"0": 0.12}, "formation_energy_with_fermi_level_in_mid_gap_eV": 0.12, "growth_for_these_energies": {"favours_the_defect": "most", "chemical_potentials_from_elements_at_0_K_eV": {"Mg": -2.69, "Zn": 0.0}, "in_equilibrium_with": ["solid MgO from the Materials Project"]}}, "structure": {"cell": {"a": 3.224, "c": 15.732}, "sites": [["Zn", "2a", 0, 0, 0], ["Zn", "2b", "1/3", "2/3", 0.1665], ["Zn", "2b", "1/3", "2/3", 0.8333], ["O", "2a", 0, 0, 0.1252], ["O", "2b", "1/3", "2/3", 0.292], ["O", "2b", "1/3", "2/3", 0.9588]], "relaxed_in": "r²SCAN", "starting_structure": "a calculated one from the Open Quantum Materials Database"}, "ground_state": {"method": "r²SCAN", "program": "our DFT code", "energy_above_hull_meV_per_atom": 6, "magnetic_order": "none"}, "notes_on_the_results": {"notes": ["Charges from +2 to −2 were calculated, in a supercell of 108 atoms whose images lie 9.7 Å apart. There, at one mean-value k-point, away from Γ, VASP relaxed 17 defect structures with PBEsol, and then, with r²SCAN, the best at each charge that the defect held. A relaxation stops, often at its first step in the second functional, once it is predicted to gain under 4 meV more in the first or 8 meV in the second, and that gain is counted. One that runs out of steps may have up to 50 meV left. The size correction (after Kumagai and Oba) uses a static permittivity of 9.1 to 9.4 by axis. Of three sites it is on the one that is lowest at a charge of 0, by 0.01 and 0.01 eV in PBEsol. Its other charges were started only there, and on another site its levels may differ.", "Aligned by the mean electrostatic potential, HSE06's valence-band top lies 0.91 eV below r²SCAN's, and its conduction-band bottom 0.37 eV above r²SCAN's, whose gap is 1.16 eV with the supercell's settings. Unless it is said below, a deep level stays put while those edges move, so its depth changes by that edge's shift.", "The defect is neutral at every Fermi level, with no level in the gap.", "At a charge of 0, it has 4 O at 1.96 Å, where Zn had 4 O at 1.97 Å.", "With the Fermi level at the valence-band top, the formation energy is 2.25 eV at a charge of +2. By these runs that charge is never stable, and in a larger cell the defect may not keep it.", "The remaining notes are on the crystal's structure and ground state.", "The crystal lies 6 meV per atom above another structure of this formula, a measured one (COD 2300450) in space group P6_3mc too but with its atoms arranged differently."], "on_the_method": {"known_error": "This sort of defect wasn't checked systematically, but donors' levels deeper than 0.1 eV were 0.4 eV from measured ones on average, and anion vacancies' 0.6 eV; formation energies were 0.5 eV off for Schottky and Frenkel pairs, nearly all in halides, and a like calculation of neutral oxygen vacancies was 0.8 eV off."}}, "run_times": {"this_property": ["Our DFT code, r²SCAN single point (12 atoms, 98 k-points): 8 s on 4 vCPUs (AMD EPYC).", "Our DFT code, HSE06 single point (12 atoms, 162 k-points): 40 s on 16 vCPUs (AMD EPYC).", "Our DFT code, r²SCAN single point with band energies (12 atoms, 162 k-points, bands at 4 k-points): 9 s on 4 vCPUs (AMD EPYC).", "Our DFT code, r²SCAN DFPT Γ-point phonons, permittivity and Born charges with their ground state (12 atoms, 200 k-points, 675-point k-mesh for the density and further k-points of its own for the field's response): 90 s on 16 vCPUs (AMD EPYC).", "pydefect, finite-size charge corrections, 14 runs: 2 to 5 s each on 4 vCPUs (AMD EPYC), summing to 41 s.", "Its runs, timed or not, include those on the perfect crystal, and any on an element, but not those behind its hull of competing phases."]}}